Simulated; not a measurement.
{"formula": "K2SrGeCl6", "space_group": "R3", "property": "orbital make-up of the electronic states", "method": {"name": "r²SCAN+rVV10, with Löwdin's projections of the states", "program": "our DFT code", "known_error": "In our tests on 61 crystals, our DFT code and VASP agreed within 0.05 eV on a centre and 1 point on a share nine times in ten, but another choice of orbitals often changes a share by 10 to 60% of itself, and typically moves a centre by 0.1 eV, or by 0.3 for an early metal's d and 0.7 for a metal's p."}, "notes": ["Our DFT code projects the states on free atoms' orbitals, made orthogonal by Löwdin's method, and our own script averages over energy, so counts and shares are approximate.", "A shell's centre is the mean energy of the middle 80% of its filled states, over all its element's atoms, and its marks are the means around their 10% and 90% points. Its count includes its share of the bonds, so a formally empty shell has one too.", "Energies are from the valence-band top, and states are counted down to −17 eV. A shell may have gaps between its marks, so its centre is a mean and needn't be a level. Weight in a distant band can pull a mark far out, and the centre too.", "The shares of the highest filled and the lowest empty state are means over any states that are degenerate with them. Those within 0.3 eV can differ, since a flatter band nearby can outweigh that state.", "The rest of the states lies in shells that aren't named, such as most elements' outer s, or in no orbital, as between the atoms. Most metals' empty p shells aren't projected on, so their neighbours' counts and shares take in part of that weight.", "The empty d shell of Sr is projected on for the shares, and not for the counts.", "The d shell of Sr is wide enough to take in part of the neighbours' states, so its weight in the filled states can be too high.", "The remaining notes are on the crystal's structure and ground state.", "The gap of a halide in r²SCAN+rVV10 is typically 25 to 35% too narrow, by our tests."], "structure": {"cell": {"a": 7.511, "c": 18.369}, "sites": [["K", "3a", 0, 0, 0], ["K", "3a", 0, 0, 0.4995], ["Sr", "3a", 0, 0, 0.2235], ["Ge", "3a", 0, 0, 0.7206], ["Cl", "9b", 0.0688, 0.3362, 0.795], ["Cl", "9b", 0.0828, 0.72, 0.3004]], "relaxed_in": "r²SCAN+rVV10", "starting_structure": "a calculated one from the Alexandria database"}, "values": {"filled_shells": {"K 3p": {"electrons_per_atom": 6.0, "centre_eV": -12.25, "lower_mark_eV": -12.3, "upper_mark_eV": -12.2}, "Ge 4s": {"electrons_per_atom": 2.0, "centre_eV": -5.37, "lower_mark_eV": -8.7, "upper_mark_eV": -0.1}, "Ge 4p": {"electrons_per_atom": 1.4, "centre_eV": null, "lower_mark_eV": null, "upper_mark_eV": -3.1}, "Cl 3p": {"electrons_per_atom": 5.7, "centre_eV": -2.08, "lower_mark_eV": -3.3, "upper_mark_eV": -1.3}}, "shares_within_0.3_eV_of_the_valence_band_top_percent": {"Cl 3p": 66, "Ge 4s": 27, "Sr 4d": 3, "the rest": 4}, "shares_within_0.3_eV_of_the_conduction_band_bottom_percent": {"Ge 4p": 61, "Cl 3p": 12, "Sr 4d": 9, "the rest": 17}, "shares_of_the_highest_filled_state_percent": {"Cl 3p": 68, "Ge 4s": 28, "Sr 4d": 1, "the rest": 3}, "shares_of_the_lowest_empty_state_percent": {"Ge 4p": 60, "Sr 4d": 13, "Cl 3p": 9, "the rest": 18}}, "ground_state": {"method": "r²SCAN+rVV10", "program": "our DFT code", "energy_above_hull_meV_per_atom": 76, "magnetic_order": "none"}, "notes_on_the_results": {"notes": ["Part of Ge 4p lies far down, among the s bands, which pull its lower mark down to −14.3 eV, and can pull its centre too, which comes out at −4.93 eV, so neither is given as a value.", "The highest energy at which K 3p holds most of the states is −12.14 eV, and the next band begins 4.95 eV above that."]}, "run_times": {"this_property": ["Our DFT code, r²SCAN+rVV10 single point with density of states, 2 runs (10 atoms, 4×4×4 k-mesh, 9×9×9 k-mesh for the density of states): 16 to 46 s each on 16 vCPUs.", "Of these, the runs added for the analysis of the shells (methods run: r²SCAN+rVV10) used 12 vCPU-minutes.", "Of these, the runs added for the analysis of the band edges (methods run: r²SCAN+rVV10) used 4.3 vCPU-minutes.", "A calculation may also rest on runs that weren't added for it."]}}